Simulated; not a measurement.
{"formula": "Y3RuIn2", "space_group": "Cmmm", "property": "orbital make-up of the electronic states", "method": {"name": "r²SCAN, with Löwdin's projections of the states", "program": "our DFT code", "known_error": "In our tests on 61 crystals, our DFT code and VASP agreed within 0.05 eV on a centre and 1 point on a share nine times in ten, but another choice of orbitals often changes a share by 10 to 60% of itself, and typically moves a centre by 0.1 eV, or by 0.3 for an early metal's d and 0.7 for a metal's p."}, "notes": ["Our DFT code projects the states on free atoms' orbitals, made orthogonal by Löwdin's method, and our own script averages over energy, so counts and shares are approximate.", "A shell's centre is the mean energy of the middle 80% of its filled states, over all its element's atoms, and its marks are the means around their 10% and 90% points. Its count includes its share of the bonds, so a formally empty shell has one too.", "Energies are from the Fermi level, and states are counted down to −12 eV, or −17 for Y 4d, In 5s and In 5p. A shell may have gaps between its marks, so its centre is a mean and needn't be a level. Weight in a distant band can pull a mark far out, and the centre too.", "Densities of states are of both spins, and are converged to about 5%, except beside narrow peaks and in dips. Those at the Fermi level are averaged over about 0.1 eV, so beside a steep edge they take in its tail.", "The rest of the states lies in shells that aren't named, such as most elements' outer s, or in no orbital, as between the atoms. Most metals' empty p shells aren't projected on, so their neighbours' counts and shares take in part of that weight.", "The d shell of Y is wide enough to take in part of the neighbours' states, so its weight in the filled states and at the Fermi level can be too high.", "These states are calculated without spin–orbit coupling, which would split In 5p."], "values": {"filled_shells": {"Y 4d": {"electrons_per_atom": 2.1, "centre_eV": -2.05, "lower_mark_eV": -5.0, "upper_mark_eV": -0.5}, "Ru 4d": {"electrons_per_atom": 7.4, "centre_eV": -1.89, "lower_mark_eV": -2.7, "upper_mark_eV": -1.1}, "In 5s": {"electrons_per_atom": 1.1, "centre_eV": -5.92, "lower_mark_eV": -7.3, "upper_mark_eV": -3.2}, "In 5p": {"electrons_per_atom": 2.3, "centre_eV": -2.15, "lower_mark_eV": -4.9, "upper_mark_eV": -0.7}}, "states_at_the_fermi_level_per_eV_per_atom": 0.41, "mean_states_per_eV_per_atom_in_ranges_from_the_fermi_level": {"−1.5 to 0 eV": 0.61, "−0.3 to 0 eV": 0.47, "0 to 0.3 eV": 0.44, "0 to 1.5 eV": 0.75}, "shares_at_the_fermi_level_percent": {"Y 4d": 46, "Ru 4d": 22, "In 5p": 20, "In 5s": 3, "the rest": 9}, "states_at_the_fermi_level_per_eV_per_atom_of_its_element": {"Y 4d": 0.38, "Ru 4d": 0.54, "In 5s": 0.032, "In 5p": 0.25}}, "structure": {"cell": {"a": 5.092, "b": 15.172, "c": 7.486}, "sites": [["Y", "4k", 0, 0, 0.2344], ["Y", "8n", 0, 0.3254, 0.2236], ["Ru", "4i", 0, 0.1625, 0], ["In", "2b", 0.5, 0, 0], ["In", "2c", 0.5, 0, 0.5], ["In", "4j", 0, 0.164, 0.5]], "relaxed_in": "r²SCAN", "starting_structure": "a calculated one from the Alexandria database"}, "ground_state": {"method": "r²SCAN", "program": "our DFT code", "energy_above_hull_meV_per_atom": 30, "magnetic_order": "none"}, "notes_on_the_results": {"notes": ["Within 1.5 eV of the Fermi level the density of states, per eV and atom and averaged over about 0.1 eV, is highest (1.39) at the lower end of that range. Within 1.5 eV of the Fermi level it is lowest (0.41) at −0.05 eV."]}, "run_times": {"this_property": ["Our DFT code, r²SCAN single point with density of states (12 atoms, 320 k-points, 1,764-point k-mesh for the density of states): 52 s on 16 vCPUs (AMD EPYC)."]}}